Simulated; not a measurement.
{"formula": "Rb3LiCu2F9", "space_group": "P-3m1", "property": "magnetic ground state among collinear orders", "method": {"name": "r²SCAN", "program": "dft", "known_error": "On insulators without a U in our tests, it told rightly whether a magnet has a net moment or is an antiferromagnet in 124 of 135, missed measured ordered moments by 0.4 μB on average, and gave an order to 9 of 22 that really have none. Its competing phases and elements may have used any of our builds. Put on one zero, their energies agreed within 0.13 meV per atom in nine of ten, but about one magnetic run in fifty ended in another state."}, "notes": ["The moments are spins alone, and a site's is that within a sphere whose radius is about 0.4 of its atom's shortest bond.", "A label such as F1 counts that element's sites, in the structure's order."], "caution": "Some of these results are doubtful; see the notes after them.", "values": {"magnetic_order": "antiferromagnetic", "kind_of_order_is_decided_in_this_method": true, "net_moment_μB_per_formula_unit": 0.0, "site_moments_μB": {"Cu": [0.97, -0.97], "F1": [0.13, -0.13, 0.0], "F2": [0.11, -0.11, 0.05, -0.05]}, "list_of_orders": [{"order": "spins opposed in 2/3 of the Cu–Cu pairs at 4.06 Å and 1/3 at 5.75 Å", "energy_meV_per_magnetic_atom": -44}, {"order": "the ground state's order (spins opposed in 2/3 of the Cu–Cu pairs at 4.06 Å and 2/3 at 5.75 Å)", "energy_meV_per_magnetic_atom": -43}, {"order": "spins opposed in 1/3 of the Cu–Cu pairs at 4.06 Å and 2/3 at 5.75 Å", "energy_meV_per_magnetic_atom": -31}, {"order": "spins opposed in 1/3 of the Cu–Cu pairs at 4.06 Å and 1/3 at 5.75 Å", "energy_meV_per_magnetic_atom": -30}, {"order": "parallel spins", "energy_meV_per_magnetic_atom": 0}, {"order": "spins opposed in all of the Cu–Cu pairs at 4.06 Å and none at 5.75 Å", "energy_meV_per_magnetic_atom": 50}]}, "structure": {"cell": {"a": 5.735, "c": 7.049}, "sites": [["Rb", "1a", 0, 0, 0], ["Rb", "2d", "1/3", "2/3", 0.3441], ["Li", "1b", 0, 0, 0.5], ["Cu", "2d", "1/3", "2/3", 0.8354], ["F", "3e", 0.5, 0, 0], ["F", "6i", 0.1731, 0.8269, 0.6805]], "relaxed_in": "r²SCAN", "starting_structure": "a calculated one from the Alexandria database"}, "ground_state": {"method": "r²SCAN", "program": "dft", "energy_above_hull_meV_per_atom": 16}, "notes_on_the_results": {"notes": ["By their coarse meshes of k-points, the list's energies can be several meV off.", "Spins are opposed in 2/3 of the Cu–Cu pairs at 4.04 Å and in 2/3 at 5.74 Å. The spins form alternating (110) layers, 2.9 Å apart. The pairs that F bridges at over 140° are Cu–F–Cu at 4.04 Å (180°), 2/3 opposed.", "This is the lowest state found from 13 collinear starts. The list's distances and energies, per Cu, are from rougher runs with fewer k-points, on the structure to which parallel spins first relaxed. With the two compared states relaxed and with the full k-points, this state lies 52 meV per Cu below parallel spins. The order that is lowest in the list has no final run to set against this one, so the pattern of the opposed spins is in doubt. The list leaves out further states, from +2.6 up. In the list, the states at −31, −30, 0 and +50 are metals.", "The starting structure's symmetry leaves electrons in a partly filled degenerate level, which this order's lower symmetry splits. Parallel spins weren't found with it split alike, so the difference between the two isn't a coupling of spins alone.", "In its magnetic order, a distortion strains the crystal by up to 0.9% and shifts atoms by up to 0.09 Å, which is averaged out in the structure that is given. Before that averaging, Cu has 6 F at 1.89 to 2.06 Å.", "Without a U, the gap in r²SCAN of a compound with moments on an open d shell can be several times too narrow."]}}